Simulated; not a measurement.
{"step": "WH2Cp2* + H* → WH2(Cp)* + CpH*", "abbreviations": {"CpH": "cyclopentadiene, C5H6", "Cp": "cyclopentadienyl, C5H5"}, "face": "W(110)", "about": "Part of a network of reactions for the thermal atomic layer deposition of W on itself. The slab was cut from the crystal at rev-vdW-DF2's lattice (a = 3.172 Å), and is 6.7 Å thick, with its lowest 50% of atoms held. In rev-vdW-DF2's tests of this slab with Cl, CO and an adatom, a finer k-mesh than the energies' moved an energy of adsorption by up to 0.04 eV (2.1%), a wider cell (where the site was the same) by 0.010 eV (0.5%), and more held layers by 0.02 eV (0.8%), where the percentages are of those energies' mean size.", "method": "Plane-wave PAW DFT in our DFT code. rev-vdW-DF2 made the structures and vibrations, from starts that learned potentials proposed, and r²SCAN+rVV10, optB88-vdW and RPBE are single points on those structures. optB88-vdW is close kin to rev-vdW-DF2, so their agreement shows little, and RPBE has no dispersion, so it binds large fragments too weakly. A star marks what is adsorbed. Each fragment is alone in its cell on a clean face, where a film that grows is crowded and rough. Energies are electronic, with no zero-point energy unless they say so. The slab is W100, with its lowest 50 atoms held, in a cell of 1.78 nm² by 25 Å, with a dipole correction. Its k-mesh is 2×2 shifted for structures and 3×3 shifted for energies, which are extrapolated from a Gaussian smearing of 0.2 eV. Each energy had a search for lower electronic states. rev-vdW-DF2's also tested for a magnet, and the other methods have spin only where it found one. Wavenumbers are with the slab held still, so by the reduced mass the stretch of a bond to one of its atoms is too low, by up to about half where that atom is much the lighter. Reactants and products are each at their lowest found, and apart, from runs that aren't among those timed here. For a metal complex that any cycle doses, a whole silane, H2, O2, O3 and N2O, that is only among the forms in which it lands from the gas. Atoms count as bonded within 1.22 times the sum of their covalent radii plus 0.1 Å, and hollows of different stacking aren't told apart.", "search": "The learned potential PET-MAD began 64 scans, and refined the lowest. Another learned potential climbed from 32 copies of the lowest tops. A second search began from a low pose of WH2Cp2* that DFT had relaxed. DFT tried 4 of the lowest paths, and a lower one may exist. Moves between sites and conformers are taken to be faster than the step. One calculator jumped between all these structures, which is the likely cause of any warning on its trajectory's energy.", "known_errors": ["Against 15 barriers of small molecules on Ru, Rh, Ir and NiAl, derived from measurements (three are those of functionals that match molecular beams, one of them RPBE), the mean absolute error was 0.41 eV (46% of the mean size) in rev-vdW-DF2, 0.50 (55%) in r²SCAN+rVV10, 0.35 (39%) in optB88-vdW and 0.16 (18%) in RPBE. On average rev-vdW-DF2 put the 7 from the gas 0.56 eV (77%) too low, the 5 splittings on the surface 0.29 eV (31%) too low and the 3 recombinations 0.28 eV (22%) too high. In rev-vdW-DF2, 29 differences between them of over 0.2 eV (0.87 on average) were 58% off, and 86% had the right sign. So rev-vdW-DF2 missed our pass mark (0.2 eV and 25%, with differences under 50% off and 85% right in sign). RPBE met it. Trends between faces are barely tested. No measured case had a halogen, a precursor or a large ligand, or was on Mo or a silicide.", "In all 26 whole reactions that were checked against tabulated enthalpies (of metal halides, carbonyls and RuO₄), all four methods put the way from the gaseous precursor to the film too far uphill, by a mean 1.6 to 1.9 eV a molecule (47% to 57% of the mean size). Their spread doesn't show this error, and how it's shared among the steps is unknown.", "A random 162 steps were searched again on PET-MAD alone, about three times as hard and from another seed. In rev-vdW-DF2 its top was over 0.1 eV lower (about 14% of a typical barrier) in 24, and that much higher in 11. Only 10 of the lower ones were converged saddles that lead to the products, and those were at most 0.5 eV lower.", "As a test of the program alone, VASP made r²SCAN+rVV10 single points on the same structures for 1099 steps of smaller fragments without spin. Its barriers differed from our DFT code's by a mean 0.004 eV (0.6% of their mean size), and by at most 0.03."], "outcome": "The top is a saddle that was converged on DFT's forces, with a negative curvature along its mode. DFT relaxations from its two sides gave the structures before and after it. Those could stop at 0.05 eV/Å, so either may be a shelf and no true minimum. It's the highest point of a path of several stages, not all of which DFT followed.", "top_above_the_reactants_eV": {"rev-vdW-DF2": 1.37, "r²SCAN+rVV10": 1.49, "optB88-vdW": 1.26, "RPBE": 1.19, "range": "0.30 eV, 23% of their mean size (0.23 eV without RPBE)"}, "reaction_energy_eV": {"rev-vdW-DF2": 0.32, "r²SCAN+rVV10": 0.27, "optB88-vdW": 0.25, "RPBE": -0.07, "range": "0.39 eV, 171% of their mean size (0.07 eV without RPBE)", "signs": "differ, but only by RPBE's"}, "rates": {"about": "By transition-state theory, at kT/h over the highest in free energy of the top and the two sides, with no tunnelling, diffusion or count of equivalent paths. Where two fragments meet, a constant is per site, and is to be multiplied by both coverages. The adsorbate's atoms vibrate harmonically on a rigid slab, with imaginary modes and those under 50 cm⁻¹ raised to that, which understates the entropy of what is loosely bound.", "°C": [200, 300, 400], "forward": {"rev-vdW-DF2_zero_point_change_to_the_top_eV": 0.12, "rev-vdW-DF2_prefactor_over_the_top_at_300_°C_per_s": "7.8e+12", "log10_rate_constant_per_s": {"rev-vdW-DF2": [-3.0, -0.2, 1.7], "r²SCAN+rVV10": [-4.3, -1.3, 0.8], "optB88-vdW": [-1.9, 0.7, 2.5], "RPBE": [-1.1, 1.4, 3.1], "range": [3.2, 2.7, 2.3], "range_without_RPBE": [2.4, 2.0, 1.7]}}, "backward": {"rev-vdW-DF2_zero_point_change_to_the_top_eV": -0.02, "rev-vdW-DF2_prefactor_over_the_top_at_300_°C_per_s": "1.3e+12", "log10_rate_constant_per_s": {"rev-vdW-DF2": [1.2, 3.1, 4.4], "r²SCAN+rVV10": [-0.7, 1.5, 3.1], "optB88-vdW": [1.5, 3.3, 4.6], "RPBE": [-1.0, 1.3, 2.9], "range": [2.5, 2.0, 1.7], "range_without_RPBE": [2.2, 1.8, 1.5]}}}, "in_rev-vdW-DF2": {"apart": {"WH2Cp2*": "W to 4 W; C to 3 W; C to 1 W (×3); C to 2 W; H to 1 W (×2)", "H*": "H to 3 W", "WH2(Cp)*": "W to 4 W; H to 1 W (×2)", "CpH*": "C to 2 W (×2); C to 1 W (×2); H to 1 W"}, "along_the_path": {"before": {"eV_against_the_top_on_the_structures_mesh": -0.48, "parting_W1–C18_Å": 2.38, "forming_C16–H24_Å": 1.14, "bonded": "W to 4 W; C to 2 W (×2); C to 1 W (×2); H to 1 W (×3)"}, "top": {"eV_against_the_top_on_the_structures_mesh": 0.0, "parting_W1–C18_Å": 3.06, "forming_C16–H24_Å": 1.1, "bonded": "W to 4 W; C to 3 W; H to 1 W (×2); C to 1 W (×3); H to 2 W"}, "after": {"eV_against_the_top_on_the_structures_mesh": -0.57, "parting_W1–C18_Å": 4.1, "forming_C16–H24_Å": 1.1, "bonded": "W to 4 W; C to 2 W; C to 1 W (×2); C to 3 W; H to 1 W (×2)"}}, "at_the_top": {"bonds_to_the_slab_Å": {"W1–W(s)": [2.54, 2.71, 2.94, 3.14], "C12–W(s)": [2.35, 2.41, 2.6], "H13–W(s)": [2.16], "C14–W(s)": [2.2], "C18–W(s)": [2.5], "C20–W(s)": [2.12], "H22–W(s)": [2.02, 2.1], "H23–W(s)": [1.91]}, "own_bonds_Å": {"W1–C2": 2.38, "W1–C4": 2.39, "C2–C4": 1.43, "W1–C6": 2.37, "C4–C6": 1.43, "W1–C8": 2.34, "C6–C8": 1.43, "W1–C10": 2.35, "C2–C10": 1.43, "C8–C10": 1.43, "C12–C14": 1.49, "C14–C16": 1.52, "C16–C18": 1.54, "C12–C20": 1.52, "C18–C20": 1.49, "W1–H22": 1.85, "W1–H23": 1.81}, "bader_charge_e": -1.35, "bader_charges_e": {"W1": 0.84, "C2": -0.13, "C4": -0.12, "C6": -0.14, "C8": -0.14, "C10": -0.14, "C12": -0.38, "C14": -0.24, "C16": 0.06, "C18": -0.26, "C20": -0.27}, "work_function_eV": {"clean": 5.04, "with_it": 4.14}, "d_band_centre_of_the_bonded_atoms_when_clean_eV": 0.01, "largest_move_of_a_slab_atom_Å": 0.14, "wavenumbers_cm-1": "49i 44 50 69 91 109 139 145 187 214 294 300 313 317 322 481 569 577 585 600 668 675 708 743 788 791 799 808 817 820 848 869 874 881 885 929 963 972 986 990 994 1008 1025 1043 1047 1104 1107 1109 1167 1181 1219 1240 1245 1258 1327 1343 1349 1403 1409 1423 1478 2583 2823 2941 2989 3034 3036 3127 3132 3141 3144 3152", "structure_Å": "W1 0.00 0.00 2.10; C2 -1.33 -1.23 3.64; H3 -2.36 -1.49 3.40; C4 -0.18 -2.02 3.35; H5 -0.19 -3.01 2.90; C6 0.97 -1.31 3.81; H7 2.00 -1.66 3.73; C8 0.53 -0.08 4.38; H9 1.17 0.69 4.81; C10 -0.89 -0.02 4.27; H11 -1.53 0.78 4.61; C12 1.91 4.98 1.83; H13 2.04 6.07 2.12; C14 2.99 4.03 2.24; H15 3.86 4.45 2.74; C16 2.29 2.86 2.90; H17 2.22 3.04 4.00; C18 0.86 2.93 2.35; H19 0.08 2.42 2.93; C20 0.57 4.38 2.19; H21 -0.09 4.91 2.89; H22 1.77 0.18 1.59; H23 -1.38 1.16 1.94; H24 2.80 1.90 2.76; W(s) 2.06 -1.22 0.06; W(s) 1.17 1.43 0.12; W(s) -0.70 -1.28 0.02; W(s) -1.63 1.36 0.06; W(s) 0.23 3.94 0.14; W(s) 3.06 3.98 0.04; W(s) 2.06 6.56 0.02"}}, "notes": ["Whatever has over nine atoms other than H is in a wider cell than the rest. Each energy is taken against its own cell's clean slab."], "doubts": ["Some of these results are doubtful; see the notes after them."], "notes_on_the_results": {"doubts": ["WH2Cp2* has a ring that lies on the slab, and holds its W by only one carbon, so it's well on the way to splitting."]}, "run_times": ["a search for a fragment's poses with the learned potential PET-MAD (123 atoms): 2,678 s on 16 vCPUs (Intel Xeon).", "a search for a step's saddles with the learned potential PET-MAD, 2 runs (124 atoms): 3,365 to 4,474 s each on 16 vCPUs (AMD EPYC, Intel Xeon).", "rev-vdW-DF2 search for a saddle and its ends in our DFT code, with the learned potential PET-MAD choosing the steps, 2 runs (124 atoms): 3,664 to 17,019 s each on 16 vCPUs (AMD EPYC, Intel Xeon).", "rev-vdW-DF2 relaxation of a slab in our DFT code (100 atoms): 89 s on 16 vCPUs (AMD EPYC).", "rev-vdW-DF2 single point on a slab in our DFT code, with a search for lower electronic states, 2 runs (100 atoms): 66 to 1,211 s each on 16 vCPUs (AMD EPYC, Intel Xeon).", "r²SCAN+rVV10 single point on a slab in our DFT code, with a search for lower electronic states, 2 runs (100 to 124 atoms): 385 to 708 s each on 16 vCPUs (AMD EPYC, Intel Xeon).", "optB88-vdW single point on a slab in our DFT code, with a search for lower electronic states, 2 runs (100 to 124 atoms): 130 to 135 s each on 16 vCPUs (AMD EPYC).", "RPBE single point on a slab in our DFT code, with a search for lower electronic states, 2 runs (100 to 124 atoms): 159 to 358 s each on 16 vCPUs (Intel Xeon).", "searches for saddles and their ends with a learned potential, and not DFT (124 atoms): 35 s on one shared H100.", "rev-vdW-DF2 relaxation of a held top in our DFT code, with the learned potential PET-MAD choosing the steps (124 atoms): 614 s on 16 vCPUs (Intel Xeon).", "a run of our DFT code that needed more memory (124 atoms): 1,194 s on 16 vCPUs (Intel Xeon).", "rev-vdW-DF2 single point on a slab in our DFT code, with a search for lower electronic states (124 atoms): 1,065 s on 32 vCPUs (Intel Xeon).", "rev-vdW-DF2 force constants of an adsorbate by finite differences in our DFT code, 4 runs (124 atoms): 1,475 to 2,175 s each on 16 vCPUs (AMD EPYC, Intel Xeon)."]}